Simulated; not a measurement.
{"fragment": "H", "formula": "H", "covered_by": "AlCl*, 5 in the cell, or 4.9 a nm²", "face": "RhAl(110)", "about": "Part of a network of reactions for the thermal atomic layer deposition of RhAl on itself. The slab was cut from the crystal at rev-vdW-DF2's lattice (a = 2.990 Å), and is 6.4 Å thick, with its lowest 50% of atoms held and Al and Rh outermost. In rev-vdW-DF2 it had the lowest surface energy of 8 endings of 5 low-index faces that aren't polar, each in its smallest cell, at chemical potentials midway between those of the film's equilibria with its two neighbouring solids. In rev-vdW-DF2's tests of this slab with Cl, CO and an adatom, a finer k-mesh than the energies' moved an energy of adsorption by up to 0.04 eV (2.3%), a wider cell (where the site was the same) by 0.009 eV (0.5%), and more held layers by 0.06 eV (3.7%), where the percentages are of those energies' mean size.", "method": "Plane-wave PAW DFT in our DFT code. rev-vdW-DF2 made the structures and vibrations, from starts that learned potentials proposed, and r²SCAN+rVV10, optB88-vdW and RPBE are single points on those structures. optB88-vdW is close kin to rev-vdW-DF2, so their agreement shows little. RPBE has no dispersion, so it binds large fragments too weakly, to the slab and to each other. A star marks what is adsorbed. Energies are electronic, with no zero-point energy unless they say so. PET-MAD ran with D3 dispersion. The slab is Al32Rh32, with its lowest 32 atoms held, in a cell of 1.01 nm² by 22.5 Å, with a dipole correction. Its k-mesh is 2×2 shifted for structures and 3×3 for energies, which are extrapolated from a Gaussian smearing of 0.2 eV. Each energy had a search for lower electronic states. rev-vdW-DF2's also tested for a magnet, and the other methods have spin only where it found one. In a bond or a structure the slab's atoms are marked (s) and the layer's (l), and z is from the slab's highest atom under the layer alone. Atoms count as bonded within 1.22 times the sum of their covalent radii plus 0.1 Å, and hollows of different stacking aren't told apart. Wavenumbers are with the slab held still, so by the reduced mass the stretch of a bond to one of its atoms is too low, by up to about half where that atom is much the lighter. The layer is held still too, so the stretch of a heavy atom's bond to one of its light atoms can be several times too low. The layer's copies are spectators, and whatever the equation names is added to them. Every structure has that same count, which stay whole on the slab but are arranged anew, and its energy is taken against the layer alone, as its own search arranged it, which needn't be the lowest way. What is added can squeeze the spectators into the rest of a small cell, which can cost more than on a wide face at this coverage. Only a metal atom that is added, bare or in a complex, may bond to spectators, and not if one of its ligands is their like. Any other bond to one counts as another species, and so as another step. Whether such a layer would form, or last at a process's temperature, isn't tested here.", "the_layer_alone_in_rev-vdW-DF2": {"copies_by_their_bonds": {"Al to 2 Al and 2 Rh": 5}, "contacts_of_bonding_length_between_copies": {"Al–Cl": 1, "Al–Al": 1}}, "known_errors": ["Against 9 binding energies of H, O and small molecules on Ru, Rh and Ir, derived from measurements, the mean absolute error was 0.33 eV (29% of the mean size) in rev-vdW-DF2, 0.49 (43%) in r²SCAN+rVV10, 0.33 (29%) in optB88-vdW and 0.29 (25%) in RPBE. In rev-vdW-DF2, all of them were too strong. RPBE's error is mostly that of NH₃ and two alkanes, which it binds too weakly or not at all. In rev-vdW-DF2, 7 differences between them of over 0.2 eV (0.61 on average) were 25% off, and 100% had the right sign. So rev-vdW-DF2 missed our pass mark (0.2 eV and 25%, with differences under 50% off and 85% right in sign). Trends between faces are barely tested. No measured case had a halogen, a precursor or a large ligand, or was on Mo or a compound.", "That check is of clean faces. Among spectators only two values were checked, water's binding among O on Ru and CO's barrier to burning among O on Rh (with 0.44 of a layer, against the measured 0.5), and the mean absolute error was 0.18 eV (20% of the mean size) in rev-vdW-DF2, 0.33 (37%) in r²SCAN+rVV10, 0.18 (21%) in optB88-vdW and 0.27 (30%) in RPBE. These are too few for a pass.", "A lower arrangement may exist. A fragment that is no step's reactant has seldom had such a start.", "Of 161 random states and tops on covered faces, a search twice as long from another seed found one lower by over 0.1 eV for 29 (18%), by 1.12 eV at most, and only a higher one for 25. It found one for 1 of the 2 that had none.", "In 14 random cases with no spin in the narrower cells, VASP's r²SCAN+rVV10 gave the saddles' heights over their two ends within 0.008 eV of this program's on average (1.0% of their mean size), and 0.04 eV at worst."], "search": "The learned potential PET-MAD relaxed 72 starts, and then 32 changes to the lowest. Some were set aside, as it bonded to a spectator (18 starts); a spectator broke up (1 start). Another learned potential relaxed the lowest again. DFT relaxed 5 of the proposed structures.", "reaction": "0.5 H2(g) → H*", "its_energy_eV": {"covered": {"rev-vdW-DF2": -0.32, "r²SCAN+rVV10": -0.46, "optB88-vdW": -0.25, "RPBE": -0.2, "range": "0.26 eV, 85% of their mean size (0.21 eV without RPBE)", "signs": "agree"}, "clean": {"rev-vdW-DF2": -0.49, "r²SCAN+rVV10": -0.6, "optB88-vdW": -0.43, "RPBE": -0.37}}, "rise_from_the_clean_face_eV": {"rev-vdW-DF2": 0.17, "r²SCAN+rVV10": 0.14, "optB88-vdW": 0.18, "RPBE": 0.16, "range": "0.04 eV, 25% of their mean size (0.04 eV without RPBE)", "signs": "agree"}, "in_rev-vdW-DF2": {"bonded": "H to 1 Al and 2 Rh", "bonded_on_the_clean_face": "H to 1 Al and 2 Rh", "bonds_to_the_slab_Å": {"H1–Rh(s)": [1.83, 1.87], "H1–Al(s)": [2.02]}, "bader_charge_e": -0.32, "work_function_eV": {"the_layer_alone": 5.34, "with_it": 5.27}, "wavenumbers_cm-1": "482 765 1076", "to_the_nearest_spectators_Å": ["H1–Al(l) 3.05", "H1–Cl(l) 4.01", "H1–Al(l) 4.67"], "structure_Å": "H1 0.00 0.00 0.87; Al(s) -1.49 0.98 -0.09; Rh(s) -0.51 -1.43 -0.23; Rh(s) 1.17 0.97 -0.16; Al(l) 1.91 2.16 1.86; Cl(l) 0.20 3.22 3.24; Al(l) 3.69 -2.69 1.85"}, "run_times": ["a search for a fragment's layers with the learned potential PET-MAD (86 atoms): 1,918 s on 16 vCPUs (AMD EPYC).", "anneals by molecular dynamics, and relaxations with a learned potential, and not DFT (74 atoms): 117 s on one shared H100.", "relaxations with a learned potential, and not DFT, 2 runs (74 to 75 atoms): 1 s each on one shared H100.", "rev-vdW-DF2 relaxation of a slab in our DFT code, 10 runs (74 to 75 atoms): 54 to 124 s each on 16 vCPUs (AMD EPYC, Intel Xeon).", "rev-vdW-DF2 single point on a slab in our DFT code, with a search for lower electronic states, 4 runs (74 to 75 atoms): 18 to 338 s each on 16 vCPUs (AMD EPYC, Intel Xeon).", "a search for a fragment's poses with the learned potential PET-MAD (65 atoms): 48 s on 16 vCPUs (Intel Xeon).", "a search for a fragment's poses among spectators with the learned potential PET-MAD (75 atoms): 320 s on 16 vCPUs (Intel Xeon).", "r²SCAN+rVV10 single point on a slab in our DFT code, with a search for lower electronic states, 2 runs (74 to 75 atoms): 96 to 179 s each on 16 vCPUs (AMD EPYC, Intel Xeon).", "optB88-vdW single point on a slab in our DFT code, with a search for lower electronic states, 2 runs (74 to 75 atoms): 42 to 62 s each on 16 vCPUs (AMD EPYC, Intel Xeon).", "RPBE single point on a slab in our DFT code, with a search for lower electronic states, 2 runs (74 to 75 atoms): 25 to 46 s each on 16 vCPUs (Intel Xeon).", "rev-vdW-DF2 force constants of an adsorbate by finite differences in our DFT code (75 atoms): 107 s on 16 vCPUs (Intel Xeon)."]}